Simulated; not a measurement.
{"material": "amorphous Al₀.₉Sr₀.₁O₁.₄₅ on Si", "family": "amorphous insulators on silicon, germanium and other cubic channels", "design": {"channel": "Si", "host": "Al", "guest": "Sr", "share": 0.1, "nitrogen": 0}, "what": "one cell of amorphous Al₀.₉Sr₀.₁O₁.₄₅", "formula": "Al44Sr5O71", "method": "Quenched from the melt with the learned potential PET-MAD, which also gave the vibrations, and relaxed with its cell in r²SCAN (our DFT code). The gap with vibrations is from one snapshot, so its difference from the gap at rest is noisy. A gap is at Γ. It passes over one filled level for every 20 anions, and up to as many empty ones that are spread over fewer than ten atoms. Our DFT code is version 0.2.0, and VASP is version 6.6.1, in our patched build r10. PET-MAD gives forces in two ways, as the gradient of its energy and by a quicker direct prediction, which needn't agree with it. This cell was quenched with the gradient, and the glasses in the method's own check against measurements with the direct forces. The optical permittivity is from r²SCAN in VASP.", "check_against_measurements": {"summary": "This method failed its check, against internal photoemission from one group on 12 channels and photoemission from seven groups on silicon. Between channels, a change in the insulator's conduction edge over the channel's valence edge was 0.68 eV off (root mean square), where 0.5 was allowed and predicting no change gives 0.70. A change of insulator was 0.69 eV off for electrons, against 0.64, and 0.87 for holes, against 0.92. Without silica, both were about twice as far off as predicting no change. Against internal photoemission, the conduction edges of insulators other than silica lay 0.5 eV too low on silicon, on average, and 0.5 eV too high on germanium. Barriers for holes were 0.7 eV too high on average, and Al₂O₃'s and HfO₂'s on silicon 0.9 to 2.3 eV too high. Nine of the alloy channels weren't compared, SiGe among them. The channel's gap, which the barrier for electrons subtracts, is unchecked, as are the density, the permittivity and the bonds.", "properties": {}}, "caveats": ["By our own rule, a cell is partly crystallised if its cations' strongest Bragg peak is over half a perfect crystal's. Glassy ones have 0.15 to 0.4 of it, and some lie between.", "The hybrid's gaps of these glasses can miss those of real films by about 2 eV either way. Silica's is 9.9 eV against a measured 8.9 (Afanas'ev and Stesmans, 2000)."], "quench_ps": 13.8, "partly_crystallised": false, "density_g_cm3": 3.135, "optical_permittivity_zz": 2.718, "gap_ev": {"r2scan": 4.402, "hse06": 5.452, "dielectric_dependent_pbe0": 7.372, "dielectric_dependent_pbe0_with_vibrations": 7.12}, "cations": {"Al": {"anions_around": 4.318, "median_bond_angstrom": 1.794}, "Sr": {"anions_around": 7.2, "median_bond_angstrom": 2.633}}, "largest_force_left_ev_angstrom": 0.03, "structure_from_learned_potential": {"lattice_angstrom": [[11.378, 0.0, 0.0], [0.0, 11.378, 0.0], [0.0, 0.0, 11.378]], "sites_fractional": [["O", 0.4926, 0.9023, 0.7467], ["O", 0.3747, 0.2069, 0.0523], ["Sr", 0.957, 0.7943, 0.1098], ["O", 0.5829, 0.3501, 0.3989], ["O", 0.6366, 0.5999, 0.9417], ["Al", 0.8296, 0.9306, 0.8267], ["Al", 0.1626, 0.2931, 0.4478], ["O", 0.0776, 0.3579, 0.3309], ["O", 0.2603, 0.1684, 0.4802], ["Sr", 0.8526, 0.0859, 0.3124], ["O", 0.1295, 0.0405, 0.3357], ["O", 0.6029, 0.2745, 0.8339], ["Al", 0.9185, 0.3777, 0.3292], ["O", 0.7444, 0.0566, 0.8024], ["Al", 0.8513, 0.3792, 0.6857], ["O", 0.9358, 0.527, 0.2729], ["Al", 0.7024, 0.4322, 0.4565], ["O", 0.1126, 0.5759, 0.846], ["O", 0.3047, 0.6971, 0.424], ["Al", 0.1184, 0.4684, 0.7273], ["Al", 0.8661, 0.3226, 0.0709], ["Al", 0.7002, 0.1309, 0.5983], ["Al", 0.58, 0.0662, 0.137], ["Al", 0.7768, 0.521, 0.9421], ["Al", 0.1398, 0.0738, 0.1832], ["O", 0.1372, 0.5537, 0.1237], ["O", 0.1593, 0.3402, 0.789], ["O", 0.8141, 0.7604, 0.2688], ["Al", 0.4182, 0.1672, 0.5612], ["O", 0.8932, 0.6478, 0.4878], ["Sr", 0.3783, 0.8414, 0.5504], ["O", 0.7254, 0.2825, 0.6488], ["O", 0.4502, 0.1193, 0.4171], ["Al", 0.9578, 0.0832, 0.0016], ["O", 0.718, 0.813, 0.8142], ["Al", 0.6998, 0.8294, 0.194], ["Sr", 0.8151, 0.6532, 0.6831], ["O", 0.8557, 0.0957, 0.5893], ["O", 0.5809, 0.7132, 0.6377], ["O", 0.8449, 0.3722, 0.4624], ["Al", 0.7107, 0.1732, 0.8958], ["Al", 0.4942, 0.2483, 0.9533], ["Al", 0.0369, 0.5402, 0.9827], ["Al", 0.845, 0.9434, 0.5613], ["O", 0.3284, 0.7458, 0.1667], ["Al", 0.4297, 0.3942, 0.4438], ["O", 0.2697, 0.4001, 0.4724], ["O", 0.4332, 0.5383, 0.5113], ["O", 0.065, 0.7296, 0.6329], ["O", 0.3978, 0.3818, 0.282], ["Al", 0.4576, 0.8192, 0.1122], ["O", 0.9932, 0.3871, 0.9873], ["Al", 0.3879, 0.2552, 0.1964], ["Al", 0.0779, 0.911, 0.4029], ["Al", 0.5285, 0.5714, 0.6276], ["O", 0.6921, 0.1379, 0.4419], ["O", 0.5045, 0.4889, 0.7606], ["O", 0.6953, 0.9291, 0.5836], ["O", 0.1482, 0.7561, 0.0141], ["O", 0.8737, 0.2837, 0.2188], ["Al", 0.835, 0.6312, 0.3466], ["Al", 0.1814, 0.0864, 0.5948], ["O", 0.2067, 0.0001, 0.0634], ["Al", 0.1741, 0.8909, 0.9454], ["O", 0.9896, 0.0511, 0.1487], ["O", 0.3326, 0.9205, 0.353], ["O", 0.5058, 0.7945, 0.9601], ["O", 0.9008, 0.612, 0.9796], ["O", 0.0726, 0.2188, 0.5522], ["O", 0.9358, 0.9463, 0.9353], ["Al", 0.2707, 0.5602, 0.4915], ["O", 0.0777, 0.1575, 0.9497], ["O", 0.5477, 0.1115, 0.6441], ["O", 0.9301, 0.9231, 0.4395], ["Al", 0.0626, 0.8889, 0.676], ["Al", 0.1754, 0.6924, 0.7478], ["O", 0.748, 0.8197, 0.0468], ["O", 0.7086, 0.5447, 0.3521], ["Al", 0.587, 0.355, 0.6963], ["O", 0.3655, 0.6067, 0.9692], ["O", 0.6851, 0.9844, 0.2123], ["O", 0.1131, 0.8032, 0.2991], ["O", 0.1996, 0.5625, 0.635], ["O", 0.8416, 0.1919, 0.9854], ["Al", 0.267, 0.7877, 0.3068], ["Al", 0.0323, 0.6055, 0.5401], ["O", 0.7528, 0.4208, 0.0536], ["Al", 0.3004, 0.0701, 0.3593], ["Al", 0.4524, 0.051, 0.7495], ["Al", 0.0504, 0.2841, 0.8767], ["Al", 0.4858, 0.5225, 0.9139], ["O", 0.9036, 0.8828, 0.6931], ["O", 0.0718, 0.052, 0.7036], ["O", 0.9811, 0.4831, 0.6439], ["Al", 0.6252, 0.848, 0.6901], ["Al", 0.5762, 0.1959, 0.3691], ["O", 0.7969, 0.4726, 0.797], ["O", 0.3303, 0.0669, 0.6524], ["Al", 0.0911, 0.5135, 0.2758], ["O", 0.9363, 0.2688, 0.7599], ["O", 0.5677, 0.7524, 0.1918], ["O", 0.5353, 0.1898, 0.2213], ["O", 0.6546, 0.4831, 0.5963], ["O", 0.1227, 0.5693, 0.4172], ["Al", 0.4039, 0.8107, 0.8437], ["Al", 0.2527, 0.654, 0.0628], ["O", 0.4544, 0.9771, 0.1045], ["O", 0.6109, 0.1463, 0.0104], ["O", 0.3214, 0.922, 0.9074], ["Al", 0.3505, 0.0535, 0.0039], ["O", 0.3275, 0.7291, 0.7406], ["O", 0.1308, 0.8402, 0.8046], ["Al", 0.6548, 0.7547, 0.9496], ["Al", 0.9745, 0.1623, 0.6561], ["Sr", 0.5804, 0.4946, 0.1867], ["O", 0.1535, 0.9325, 0.5439], ["O", 0.4923, 0.398, 0.0017], ["O", 0.4242, 0.1219, 0.8762], ["O", 0.464, 0.3126, 0.5877], ["O", 0.2678, 0.1632, 0.2379]]}, "structure_after_r2scan": {"lattice_angstrom": [[11.441, -0.239, -0.133], [-0.239, 11.311, 0.071], [-0.133, 0.071, 11.308]], "sites_fractional": [["O", 0.4945, 0.9027, 0.7447], ["O", 0.3787, 0.1974, 0.0491], ["Sr", 0.9569, 0.8042, 0.1135], ["O", 0.5815, 0.3493, 0.4035], ["O", 0.6386, 0.6011, 0.9432], ["Al", 0.8286, 0.9362, 0.8179], ["Al", 0.1613, 0.2923, 0.4454], ["O", 0.0711, 0.3547, 0.3312], ["O", 0.2559, 0.1679, 0.4754], ["Sr", 0.8494, 0.089, 0.312], ["O", 0.1238, 0.0459, 0.3214], ["O", 0.6004, 0.2716, 0.8312], ["Al", 0.914, 0.3762, 0.3249], ["O", 0.7383, 0.0581, 0.7955], ["Al", 0.858, 0.3743, 0.7063], ["O", 0.9361, 0.5271, 0.269], ["Al", 0.7045, 0.4331, 0.4568], ["O", 0.1132, 0.5752, 0.8434], ["O", 0.3024, 0.6987, 0.42], ["Al", 0.122, 0.4612, 0.7334], ["Al", 0.8647, 0.3287, 0.0683], ["Al", 0.7043, 0.13, 0.6017], ["Al", 0.5791, 0.0659, 0.1398], ["Al", 0.778, 0.5268, 0.9456], ["Al", 0.1291, 0.0883, 0.1606], ["O", 0.1437, 0.5456, 0.1305], ["O", 0.1653, 0.3407, 0.8114], ["O", 0.8165, 0.7604, 0.2688], ["Al", 0.4172, 0.1689, 0.5566], ["O", 0.8963, 0.6374, 0.4884], ["Sr", 0.3823, 0.8454, 0.5431], ["O", 0.7312, 0.284, 0.6555], ["O", 0.4436, 0.126, 0.4115], ["Al", 0.9449, 0.0857, 0.0104], ["O", 0.7191, 0.814, 0.8128], ["Al", 0.7013, 0.8294, 0.1962], ["Sr", 0.8174, 0.6536, 0.6804], ["O", 0.8621, 0.1009, 0.5945], ["O", 0.5802, 0.7157, 0.6336], ["O", 0.8394, 0.3678, 0.4534], ["Al", 0.7065, 0.1713, 0.8924], ["Al", 0.4949, 0.2428, 0.9506], ["Al", 0.0396, 0.5604, 0.9833], ["Al", 0.8459, 0.9492, 0.5584], ["O", 0.3265, 0.7473, 0.1663], ["Al", 0.4308, 0.3966, 0.4378], ["O", 0.272, 0.401, 0.4604], ["O", 0.4334, 0.5409, 0.5071], ["O", 0.0646, 0.7257, 0.632], ["O", 0.4052, 0.385, 0.2741], ["Al", 0.4597, 0.8144, 0.1102], ["O", 0.9894, 0.402, 0.99], ["Al", 0.3923, 0.2569, 0.19], ["Al", 0.072, 0.9159, 0.395], ["Al", 0.5303, 0.5707, 0.6245], ["O", 0.6918, 0.1373, 0.4436], ["O", 0.5071, 0.4898, 0.7599], ["O", 0.6969, 0.9356, 0.5846], ["O", 0.1422, 0.7346, 0.0132], ["O", 0.8733, 0.2798, 0.2132], ["Al", 0.8395, 0.6291, 0.3443], ["Al", 0.1824, 0.0867, 0.5948], ["O", 0.199, 0.9949, 0.0544], ["Al", 0.1764, 0.875, 0.9483], ["O", 0.9757, 0.0305, 0.1507], ["O", 0.3231, 0.9264, 0.3505], ["O", 0.5117, 0.7931, 0.9587], ["O", 0.9018, 0.6238, 0.9783], ["O", 0.0813, 0.2243, 0.5627], ["O", 0.9359, 0.9607, 0.9239], ["Al", 0.2711, 0.5592, 0.4893], ["O", 0.0729, 0.1805, 0.012], ["O", 0.5484, 0.1135, 0.638], ["O", 0.9264, 0.9277, 0.4365], ["Al", 0.0622, 0.8861, 0.675], ["Al", 0.1753, 0.6908, 0.7448], ["O", 0.7501, 0.827, 0.0492], ["O", 0.709, 0.5455, 0.3499], ["Al", 0.5902, 0.356, 0.6943], ["O", 0.37, 0.5999, 0.9757], ["O", 0.682, 0.9831, 0.2157], ["O", 0.1068, 0.8033, 0.2978], ["O", 0.1979, 0.5566, 0.6334], ["O", 0.8383, 0.196, 0.9819], ["Al", 0.2599, 0.7906, 0.303], ["Al", 0.0341, 0.5965, 0.5426], ["O", 0.7531, 0.4246, 0.0569], ["Al", 0.2883, 0.0751, 0.3501], ["Al", 0.4564, 0.0513, 0.7451], ["Al", 0.057, 0.2914, 0.9039], ["Al", 0.4864, 0.5194, 0.9134], ["O", 0.9037, 0.8818, 0.689], ["O", 0.0791, 0.0511, 0.7091], ["O", 0.9824, 0.4718, 0.6502], ["Al", 0.625, 0.8503, 0.6895], ["Al", 0.5768, 0.1963, 0.3699], ["O", 0.7983, 0.4731, 0.8031], ["O", 0.3317, 0.0651, 0.649], ["Al", 0.0903, 0.5103, 0.2768], ["O", 0.9463, 0.2628, 0.7773], ["O", 0.5689, 0.7472, 0.1905], ["O", 0.5393, 0.192, 0.2192], ["O", 0.6545, 0.4846, 0.5956], ["O", 0.1209, 0.5653, 0.4192], ["Al", 0.4078, 0.808, 0.8427], ["Al", 0.2575, 0.6437, 0.0667], ["O", 0.4537, 0.9721, 0.1073], ["O", 0.6112, 0.1416, 0.0087], ["O", 0.3244, 0.9039, 0.9186], ["Al", 0.3506, 0.0439, 0.0039], ["O", 0.3263, 0.7293, 0.7383], ["O", 0.1304, 0.8355, 0.8051], ["Al", 0.6586, 0.7572, 0.9504], ["Al", 0.9847, 0.1642, 0.6668], ["Sr", 0.5815, 0.5009, 0.1831], ["O", 0.1454, 0.9359, 0.5405], ["O", 0.4938, 0.3922, 0.9993], ["O", 0.4217, 0.1124, 0.8735], ["O", 0.4615, 0.3154, 0.5887], ["O", 0.2637, 0.1713, 0.2275]]}, "run_times": ["r²SCAN and HSE06 on the channel's crystal in our DFT code (8 atoms): 26 s on 16 vCPUs (Intel Xeon).", "melt and quench of the insulator on the channel with PET-MAD, 10 runs (234 atoms): 518 to 1,430 s each on 16 vCPUs (AMD EPYC, Intel Xeon).", "r²SCAN relaxation of the stack in our DFT code, 10 runs (234 atoms): 110 to 267 s each on 16 vCPUs (Intel Xeon).", "melt, quench and vibrations of the glass with PET-MAD, on its energy's gradient, 6 runs (120 atoms): 3,683 to 3,813 s each on 4 vCPUs (AMD EPYC).", "r²SCAN relaxation of the glass in our DFT code, 6 runs (120 atoms): 91 to 469 s each on 16 vCPUs (AMD EPYC, Intel Xeon).", "levels of the glass in our DFT code, once with HSE06 and twice with dielectric-dependent PBE0, 6 runs (120 atoms): 153 to 472 s each on 16 vCPUs (AMD EPYC, Intel Xeon)."]}